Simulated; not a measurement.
{"formula": "KB5O7(OH)2", "space_group": "P2_1/c", "property": "band gap under pressure", "method": {"name": "r²SCAN, from cells of slightly less and more volume with the shape and atoms relaxed, at 0 K", "program": "dft", "known_error": "In our tests of r²SCAN on nine mostly stiff crystals without moments, the gap's dE/d ln V was on average 1.0 eV from the measured one and its dE/dP 7 meV per GPa, though a soft crystal's error per GPa can be many times that."}, "notes": ["The remaining notes are on the crystal's structure and ground state.", "The gap in r²SCAN is typically 20 to 30% too narrow, by our tests."], "values": {"gap_slope_with_pressure_meV_per_GPa": 107, "gap_slope_with_log_volume_eV": -3.83, "least_direct_gap_slope_with_log_volume_eV": -4.37, "hydrostatic_bulk_modulus_GPa": 35.8}, "structure": {"cell": {"a": 7.676, "b": 9.05, "c": 12.277, "beta": 119.14}, "sites": [["K", "4e", 0.1517, 0.0761, 0.2654], ["H", "4e", 0.1929, 0.0895, 0.027], ["H", "4e", 0.4492, 0.5778, 0.6444], ["B", "4e", 0.0191, 0.7482, 0.536], ["B", "4e", 0.2587, 0.5634, 0.0751], ["B", "4e", 0.2785, 0.7028, 0.2533], ["B", "4e", 0.38, 0.6491, 0.4727], ["B", "4e", 0.4545, 0.1577, 0.5719], ["O", "4e", 0.0869, 0.7324, 0.6601], ["O", "4e", 0.0989, 0.6467, 0.9906], ["O", "4e", 0.1324, 0.1665, 0.0532], ["O", "4e", 0.2505, 0.6311, 0.3505], ["O", "4e", 0.3154, 0.0466, 0.5208], ["O", "4e", 0.3516, 0.5912, 0.198], ["O", "4e", 0.3572, 0.5623, 0.5565], ["O", "4e", 0.4242, 0.6748, 0.805], ["O", "4e", 0.4685, 0.2467, 0.4842]], "relaxed_in": "r²SCAN", "starting_structure": "a measured one from the Crystallography Open Database"}, "ground_state": {"method": "r²SCAN", "program": "dft", "energy_above_hull_meV_per_atom": 0, "band_gap_eV": 6.56, "magnetic_order": "none"}, "notes_on_the_results": {"notes": ["With 2% less and more volume (steps of 0.02 in ln V), and the shape and atoms relaxed, the pressure changes by +0.76 and −0.67 GPa, which is a bulk modulus of 35.8 GPa. Each 1% of volume changes a by 0.59%, b by 0.05% and c by 0.41%, and the angles too.", "The r²SCAN gap changes by +77 meV when squeezed and by −76 meV when stretched, so dE/d ln V is −3.83 eV and dE/dP is 107.1 meV per GPa.", "The least direct gap changes by +88 meV when squeezed and by −87 meV when stretched, so its dE/d ln V is −4.37 eV and its dE/dP is 122.1 meV per GPa."]}, "run_times": {"this_property": ["r²SCAN relaxation in a fixed cell, 9 runs (68 atoms, 60 k-points): from 32 s (3 steps) to 2.3 min (7 steps) on 16 vCPUs, summing to 12 min.", "r²SCAN single point with band energies, 3 runs (68 atoms, bands at 22 k-points): from 12 s (12 k-points) to 22 s (18 k-points) on 16 vCPUs (Intel Xeon), summing to 48 s.", "Together these used 3.3 vCPU-hours."]}}